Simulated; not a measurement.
{"formula": "TiTa2Au", "space_group": "P4mm", "property": "plasma frequency and Fermi velocity", "method": {"name": "r²SCAN", "program": "The DFT code and BoltzTraP2 26.3.1", "known_error": "In our tests on 28 metals, its plasma frequencies missed the measured ones by 13% in the median and were mostly too high, most of all in the magnets Fe and FeSn, at 1.7 and 2.6 times the measured."}, "notes": ["BoltzTraP2 interpolated the bands from 256 irreducible k-points. The sums over the Fermi surface are at 300 K, without spin–orbit coupling. The plasma frequency is Drude's, unscreened. All electrons are taken to have one mean free path λ, which isn't calculated. Correlations that make electrons heavier are left out."], "structure": {"cell": {"a": 3.326, "c": 6.294}, "sites": [["Ti", "1a", 0, 0, 0], ["Ta", "1a", 0, 0, 0.4833], ["Ta", "1b", 0.5, 0.5, 0.2439], ["Au", "1b", 0.5, 0.5, 0.7518]], "relaxed_in": "r²SCAN", "starting_structure": "a calculated one from the Alexandria database"}, "values": {"plasma_frequency_eV": 4.71, "rms_fermi_velocity_1e5_m_per_s": 4.04, "resistivity_times_mean_free_path_1e-16_ohm_m2": 9.5, "lowest_plasma_frequency_eV": 3.99, "highest_plasma_frequency_eV": 5.04, "resistivity_times_mean_free_path_along_best_axis_1e-16_ohm_m2": 8.48, "resistivity_times_mean_free_path_along_worst_axis_1e-16_ohm_m2": 12.5}, "ground_state": {"method": "r²SCAN", "program": "dft", "energy_above_hull_meV_per_atom": 100, "magnetic_order": "none"}, "notes_on_the_results": {"notes": ["The plasma frequency is 5.04 eV in the ab plane and 3.99 along c, with a root mean square of 4.71. On their own k-mesh, these sums have 0.91 states per eV and atom at the Fermi level.", "The resistivity times λ is 8.48 × 10⁻¹⁶ Ω m² in the ab plane and 12.5 along c, with a harmonic mean of 9.50."]}, "run_times": {"this_property": ["r²SCAN single point with band energies, 3 runs (4 atoms, 648 k-points): from 17 s (bands at 108 k-points) to 22 s (bands at 320 k-points) on 4 vCPUs (Intel Xeon), summing to 58 s.", "BoltzTraP2, band interpolation and Boltzmann transport, 2 runs (4 atoms, 5 bands): 4 s (108 irreducible k-points) and 5 s (256 irreducible k-points) on 4 vCPUs (AMD EPYC).", "Together these used 4.5 vCPU-minutes."]}}